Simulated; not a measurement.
{"formula": "YMoN3", "space_group": "P2_1/m", "property": "large polarons", "method": {"name": "r²SCAN, by Fröhlich's model and Feynman's solution of it, from the band masses, the Born charges and the vibrations at Γ", "program": "dft", "known_error": "In our tests on six simple semiconductors and halides, the electrons' coupling lay within 20% of the value that follows from measurements in five (listed by Devreese, arXiv:cond-mat/0004497) and was half of it in CuCl (whose measured phonon we took from memory), and holes, edges of d or f bands and compounds of Pb, Bi or Po weren't tested."}, "notes": ["Masses are in electron masses, at the polar phonons' energy from each band edge, and α is the Fröhlich coupling. The model leaves out short-range forces, which can trap a carrier whatever its α.", "Here k is in the reciprocal vectors of the cell that is given.", "The remaining notes are on the crystal's structure and ground state.", "The gap in r²SCAN is typically 20 to 30% too narrow, by our tests."], "caution": "Some of these results are doubtful; see the notes after them.", "structure": {"cell": {"a": 5.703, "b": 3.632, "c": 7.932, "beta": 109.13}, "sites": [["Y", "2e", 0.1997, 0.25, 0.3981], ["Mo", "2e", 0.3888, 0.25, 0.8177], ["N", "2e", 0.0751, 0.25, 0.652], ["N", "2e", 0.5641, 0.25, 0.6635], ["N", "2e", 0.6295, 0.25, 0.0923]], "relaxed_in": "r²SCAN", "starting_structure": "a calculated one from the Alexandria database"}, "values": {"electron_frohlich_coupling": null, "electron_polaron_binding_meV": null, "electron_polaron_mass_m_e": null, "hole_frohlich_coupling": null, "hole_polaron_binding_meV": null, "hole_polaron_mass_m_e": null, "mean_longitudinal_polar_phonon_meV": null}, "ground_state": {"method": "r²SCAN", "program": "dft", "energy_above_hull_meV_per_atom": 51, "magnetic_order": "none"}, "notes_on_the_results": {"notes": ["A vibration at Γ is imaginary, at 36i cm⁻¹, so the crystal would distort. That vibration's kinetic energy is 94% Mo.", "ε∞ is 7.84. What follows is for the undistorted crystal, and leaves out any vibration that stays imaginary with the long wave's own field. By the others, 1/ε∞ − 1/ε₀, as a mean over directions, is 0.0922. The longitudinal polar modes that screen most lie between 30 and 113 meV. One mean stands for them only roughly. Of all this, only ε∞ counts as a value.", "Electrons, at Γ: the conductivity mass is 0.64, and α uses ⟨√m⟩² = 0.68. Summed over the polar modes, α is 1.13, and with a mean phonon of 68 meV the length √(ħ/2mω) is 9.1 Å. The polaron is bound by 78.3 meV, and its mass is 0.79. By direction and band, the masses run from about 0.41 to 1.3 or more, so one mass stands for them only roughly. None of these numbers for the electrons counts as a value, since the crystal would distort.", "Holes, at a point near k = (0.46, 0.22, 0.03): the conductivity mass is 1.3, and α uses ⟨√m⟩² = 1.6. Summed over the polar modes, α is 1.72, and with a mean phonon of 68 meV the length √(ħ/2mω) is 6.0 Å. The polaron is bound by 119 meV, and its mass is 2.0. With the band's anisotropy, the coupling is taken to add to the polaron's mass as α = 2.08 would in a round band. By direction and band, the masses run from about 0.84 to 6.1 or more, so one mass stands for them only roughly. Another valley at Γ, 0.06 eV further from the gap, is left out. None of these numbers for the holes counts as a value, since the crystal would distort.", "With so narrow a calculated gap, ε∞ and a light band's mass can be far off, and the polarons' values with them.", "The remaining notes are on the crystal's structure and ground state.", "The crystal lies 51 meV per atom above another structure of this formula, one from the Materials Project in space group C2/c."]}, "run_times": {"this_property": ["r²SCAN DFPT Γ-point phonons, permittivity and Born charges with their ground state (10 atoms, 144 k-points, further k-points of its own for the field's response): 48 s on 16 vCPUs (Intel Xeon).", "r²SCAN single point with band energies, 4 runs (10 atoms, 60 k-points): from 9 s (bands at 1 k-point) to 27 s (bands at 98 k-points) on 4 vCPUs (Intel Xeon), summing to 61 s.", "r²SCAN single point with band energies (10 atoms, 60 k-points, bands at 393 k-points): 10 s on 16 vCPUs (Intel Xeon).", "Together these used 20 vCPU-minutes."]}}